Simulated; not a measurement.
{"formula": "PdTe2", "space_group": "Pnma", "property": "orbital make-up of the electronic states", "method": {"name": "r²SCAN+rVV10, with Löwdin's projections of the states", "program": "our DFT code", "known_error": "In our tests on 61 crystals, our DFT code and VASP agreed within 0.05 eV on a centre and 1 point on a share nine times in ten, but another choice of orbitals often changes a share by 10 to 60% of itself, and typically moves a centre by 0.1 eV, or by 0.3 for an early metal's d and 0.7 for a metal's p."}, "notes": ["Our DFT code projects the states on free atoms' orbitals, made orthogonal by Löwdin's method, and our own script averages over energy, so counts and shares are approximate.", "A shell's centre is the mean energy of the middle 80% of its filled states, over all its element's atoms, and its marks are the means around their 10% and 90% points. Its count includes its share of the bonds, so a formally empty shell has one too.", "Energies are from the Fermi level, and states are counted down to −12 eV, or −17 for Te 5s and Te 5p. A shell may have gaps between its marks, so its centre is a mean and needn't be a level. Weight in a distant band can pull a mark far out, and the centre too.", "Densities of states are of both spins, and are converged to about 5%, except beside narrow peaks and in dips. Those at the Fermi level are averaged over about 0.1 eV, so beside a steep edge they take in its tail.", "The rest of the states lies in shells that aren't named, such as most elements' outer s, or in no orbital, as between the atoms. Most metals' empty p shells aren't projected on, so their neighbours' counts and shares take in part of that weight.", "These states are calculated without spin–orbit coupling, which would split Te 5p."], "values": {"filled_shells": {"Pd 4d": {"electrons_per_atom": 9.1, "centre_eV": -3.75, "lower_mark_eV": -5.4, "upper_mark_eV": -2.1}, "Te 5s": {"electrons_per_atom": 1.9, "centre_eV": -11.77, "lower_mark_eV": -13.0, "upper_mark_eV": -6.6}, "Te 5p": {"electrons_per_atom": 4.1, "centre_eV": -3.58, "lower_mark_eV": -6.0, "upper_mark_eV": -0.9}}, "states_at_the_fermi_level_per_eV_per_atom": 0.42, "mean_states_per_eV_per_atom_in_ranges_from_the_fermi_level": {"−1.5 to 0 eV": 0.49, "−0.3 to 0 eV": 0.39, "0 to 0.3 eV": 0.46, "0 to 1.5 eV": 0.58}, "shares_at_the_fermi_level_percent": {"Te 5p": 68, "Pd 4d": 23, "Te 5s": 5, "the rest": 4}, "states_at_the_fermi_level_per_eV_per_atom_of_its_element": {"Pd 4d": 0.29, "Te 5s": 0.034, "Te 5p": 0.42}}, "structure": {"cell": {"a": 14.05, "b": 4.065, "c": 5.226}, "sites": [["Pd", "4c", 0.1285, 0.25, 0.0092], ["Te", "4c", 0.3072, 0.25, 0.7951], ["Te", "4c", 0.4511, 0.25, 0.2403]], "relaxed_in": "r²SCAN+rVV10", "starting_structure": "a calculated one from the Alexandria database"}, "ground_state": {"method": "r²SCAN+rVV10", "program": "our DFT code", "energy_above_hull_meV_per_atom": 21, "magnetic_order": "none"}, "notes_on_the_results": {"notes": ["Within 1.5 eV of the Fermi level the density of states, per eV and atom and averaged over about 0.1 eV, is highest (0.69) at +0.95 eV. Within 1.5 eV of the Fermi level it is lowest (0.30) at −0.40 eV.", "The remaining notes are on the crystal's structure and ground state.", "The crystal lies 21 meV per atom above another structure of this formula, a measured one (COD 2004955) in space group P-3m1."]}, "run_times": {"this_property": ["Our DFT code, r²SCAN+rVV10 single point with density of states (12 atoms, 189 k-points, 1,040-point k-mesh for the density of states): 39 s on 16 vCPUs (AMD EPYC)."]}}